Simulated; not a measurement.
{"formula": "KTaOBr4", "space_group": "C2", "property": "spin–orbit splittings at the band edges", "method": {"name": "r²SCAN with spin–orbit coupling", "program": "dft", "known_error": "In our tests on 11 semiconductors with no atom heavier than tellurium, r²SCAN's split-off energies were typically 5% under the measured ones (in Carrier and Wei, arXiv:cond-mat/0403409), while its gaps are usually too narrow, and its spin splittings have had only one test against measurement (Sakano et al., arXiv:1205.3005)."}, "notes": ["The bands, and so the gap, were made self-consistent with spin–orbit coupling, with no atom moved.", "Coordinates of k are in the reciprocal axes of the conventional cell.", "The remaining notes are on the crystal's structure and ground state.", "The gap of a halide in r²SCAN+rVV10 is typically 25 to 35% too narrow, by our tests.", "With spin–orbit coupling a gap in r²SCAN+rVV10 is usually too narrow, so it needn't be nearer the real one than the gap without."], "values": {"r²SCAN_gap_without_the_coupling_eV": 2.52, "r²SCAN_gap_with_the_coupling_eV": 2.39, "valence_top_at": "near k = (0.08, 0, 0)", "conduction_bottom_at": "near k = (0.5, 0, 0.04)", "valence_spin_splitting_meV": 32, "valence_spin_splitting_coefficient_α_eV_Å": 0.41, "conduction_spin_splitting_meV": 30}, "structure": {"cell": {"a": 13.283, "b": 3.901, "c": 7.558, "beta": 107.04}, "sites": [["K", "2a", 0, 0, 0], ["Ta", "2b", 0, 0.535, 0.5], ["O", "2b", 0, 0.0052, 0.5], ["Br", "4c", 0.1403, 0.4974, 0.3332], ["Br", "4c", 0.1439, 0.498, 0.8092]], "relaxed_in": "r²SCAN+rVV10", "starting_structure": "a calculated one, made by putting other elements into a structure from the Materials Project or the Crystallography Open Database and relaxing it with the learned potential PET-OMat"}, "ground_state": {"method": "r²SCAN+rVV10", "program": "dft", "energy_above_hull_meV_per_atom": 0, "magnetic_order": "none"}, "notes_on_the_results": {"notes": ["Without the coupling, neither edge is a threefold level that lies clear of the other bands, so no split-off energy is given.", "Spins at the valence edge: the band's two branches lie 32 meV apart. The edge lies 0.041 Å⁻¹ from Γ, where time reversal makes them meet, and 6.0 meV higher than the band there. Near Γ they part by 2αk, with a linear coefficient α of 0.41 eV Å roughly along [3 0 1] and next to nothing across it. The spins keep mostly to one axis, roughly along [0 0 1]. Their component along it makes up 100% of their squared length, with each direction of k weighted by its splitting squared. Rashba's pattern makes up 47% of the spins' squared length, with the same weights.", "Spins at the conduction edge: the band's two branches lie 30 meV apart, with their spins along [1 0 −1]. The edge is a valley away from the k-points at which time reversal makes them meet, so it has no linear coefficient. Of such points the band comes nearest to the edge at the zone-boundary point k = (1, 0, 0), 11 meV higher, near which its branches part by 2αk, with α of 0.09 eV Å along [3 0 −1], under 0.05 roughly along [1 0 3], and next to nothing at right angles to both."]}, "run_times": {"this_property": ["r²SCAN single point, 2 runs (7 atoms): 12 s (60 k-points) and 19 s (225 k-points) on 4 vCPUs (Intel Xeon).", "r²SCAN single point with band energies, 3 runs (7 atoms, 60 k-points): from 12 s (bands at 22 k-points) to 30 s (bands at 88 k-points) on 4 vCPUs (Intel Xeon), summing to 56 s.", "r²SCAN+SOC single point with band energies (7 atoms, 60 k-points, with a search for the band edges over many further k-points): 15 s on 16 vCPUs (AMD EPYC).", "Together these used 9.8 vCPU-minutes."]}}